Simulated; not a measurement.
{"formula": "BaInGaF6", "space_group": "P3m1", "property": "point defect", "of": {"defect": "Ba on In's site"}, "method": {"name": "r²SCAN supercell at one k-point, searched from several starting structures in PBEsol, relaxed in VASP, given its energies by single points in our DFT code, corrected for its size, and set against HSE06's band edges", "program": "VASP 6.6.1 for the supercells' structures, with our DFT code for their energies, our DFT code for the band edges and the permittivity, and pydefect 0.10.1 for the correction", "known_error": "This sort of defect wasn't checked systematically, but donors' levels deeper than 0.1 eV were 0.4 eV from measured ones on average, and anion vacancies' 0.6 eV; formation energies were 0.5 eV off for Schottky and Frenkel pairs, nearly all in halides, and a like calculation of neutral oxygen vacancies was 0.8 eV off. All those tests but the oxygen vacancies' had VASP's energies for the supercells, and not our DFT code's. The cells weren't relaxed again in our DFT code, which would usually change the energies only slightly. A capture's relaxation and emission peak are more sensitive to that."}, "notes": ["Charges from +1 to −1 were calculated, in a supercell of 54 atoms whose images lie 9.9 Å apart. There, at one mean-value k-point, away from Γ, VASP relaxed eleven defect structures with PBEsol, and then, with r²SCAN, the best at each charge that the defect held. A relaxation stops, often at its first step in the second functional, once it is predicted to gain under 4 meV more in the first or 8 meV in the second, and that gain is counted. One that runs out of steps may have up to 50 meV left. The size correction (after Kumagai and Oba) uses a static permittivity of 19 to 29 by axis.", "The remaining notes are on the crystal's structure and ground state.", "The gap of a halide in r²SCAN is typically 25 to 35% too narrow, by our tests."], "caution": "Some of these results are doubtful; see the notes after them.", "structure": {"cell": {"a": 5.736, "c": 4.709}, "sites": [["Ba", "1a", 0, 0, 0], ["In", "1b", "1/3", "2/3", 0.4682], ["Ga", "1c", "2/3", "1/3", 0.6732], ["F", "3d", 0.5093, 0.4907, 0.9032], ["F", "3d", 0.8302, 0.1698, 0.4653]], "relaxed_in": "r²SCAN", "starting_structure": "a calculated one from the Alexandria database"}, "values": {"host_band_gap_eV": 4.81, "stable_charges": [1, 0, -1], "transition_levels": [{"charges": "+1/0", "above_valence_band_eV": 3.3, "below_conduction_band_eV": 1.52, "kind": "electron localised at the defect"}, {"charges": "0/-1", "above_valence_band_eV": 3.31, "below_conduction_band_eV": 1.5}], "formation_energy_with_fermi_level_at_valence_band_top_eV": {"+1": -1.77, "0": 1.52, "-1": 4.83}, "formation_energy_with_fermi_level_in_mid_gap_eV": 0.63, "growth_for_these_energies": {"favours_the_defect": "most", "chemical_potentials_from_elements_at_0_K_eV": {"Ba": -5.45, "In": 0.0}, "in_equilibrium_with": ["the phases into which the crystal would decompose, in its place", "elemental In", "solid InF₂ from Alexandria", "solid BaIn₂F₈ from Alexandria"]}, "opposite_growth": {"chemical_potentials_from_elements_at_0_K_eV": {"Ba": -5.57, "In": 0.0}, "in_equilibrium_with": ["the phases into which the crystal would decompose, in its place", "elemental In", "solid InF₂ from Alexandria", "solid BaGaF₅ from the Materials Project", "solid InGaF₆ from Alexandria"], "adds_to_formation_energy_eV": 0.12}, "unpaired_electrons": {"+1": 0, "0": 1, "-1": 0}, "capture_of_a_carrier": {"charge_before": 0, "captures": "hole", "zero_phonon_line_eV": 3.3, "relaxation_energy_eV": 2.44, "mean_phonon_energy_meV": 40, "huang_rhys_factor": 60.3, "classical_barrier_to_nonradiative_capture_eV": 0.08, "emission_peak_if_radiative_eV": null, "emission_width_at_300_K_eV": null}}, "ground_state": {"method": "r²SCAN", "program": "our DFT code", "energy_above_hull_meV_per_atom": 43, "magnetic_order": "none"}, "notes_on_the_results": {"notes": ["Aligned by the mean electrostatic potential, HSE06's valence-band top lies 0.38 eV below r²SCAN's, and its conduction-band bottom 0.28 eV above r²SCAN's, whose gap is 4.15 eV with the supercell's settings. Unless it is said below, a deep level stays put while those edges move, so its depth changes by that edge's shift.", "The formation energies and levels are from single points in our DFT code with r²SCAN, at the same k-point, on the structures that VASP relaxed: the perfect cell's and the defect's at charges of +1, 0 and −1, and also as the trapped electron distorts it. The elements' energies are our DFT code's too, as the chemical potentials are. The structures, the spins, the orbitals that decide which states count and the relaxation that follows a capture are VASP's. So are r²SCAN's own gap and band edges above, and the energy by which the perfect crystal traps a carrier, which therefore compares only roughly with the energies here.", "At the level (+1/0) the electron is localised on a single Ga (one with 6 F neighbours). Its energy is taken from the orbital that it fills, in the distorted cell with that orbital empty, since r²SCAN would spread it out, and moves with the conduction-band bottom from r²SCAN to HSE06.", "At a charge of +1, it has 12 F at 2.77 to 2.87 Å, where In had 12 F at 2.69 to 3.18 Å, and lies 0.3 Å off the site. At a charge of −1, it has 12 F at 2.60 to 2.95 Å, where In had 12 F at 2.69 to 3.18 Å, and lies 0.3 Å off the site, and one F atom has moved 0.9 Å towards the defect's site. At a charge of 0 the defect has the localised electron. 52% of its orbital is on one Ga, with 26% in all on three F nearby. The Ga's 6 bonds to F, of 1.91 Å, lengthen by between 0.12 and 0.25 Å.", "These energies put the crystal 43 meV per atom above its competing phases of other formulas, so it is taken as level with them, which narrows the chemical potentials' range or fixes them.", "At a charge of 0 the defect can capture a hole from the valence-band top, which frees 3.30 eV. The atoms then move, by 4.2 amu^½ Å in mass-weighted distance, and give 2.44 eV to phonons, so the emission peaks at 0.86 eV. Of that relaxation, 0.61 eV is the correction for the cell's size, mostly for the ions' polarisation beyond it. The motion and its forces are only those within the cell. By the forces that set off that motion, the phonons' mean energy is 40 meV, and so the Huang–Rhys factor is 60. That makes the band 0.74 eV wide at half its height in the cold, and 0.91 eV at 300 K. The two states' parabolas cross 0.08 eV up, which is the classical barrier to capture without light. Any error in HSE06's gap passes into these energies. Stiff modes rule the phonons' mean energy, so the Huang–Rhys factor is a lower bound. By these energies so much of what the capture frees goes to phonons that it would hardly give light, so its peak and width are only for information. The hole is taken from its band's edge, though by this method it first traps itself in this crystal, by 1.40 eV, which would lower the zero-phonon line by as much. In our tests in GaN, this method's emission peaks were 0.15 to 0.9 eV too low.", "By this method an electron also traps itself in the perfect crystal, by 1.30 eV, so no more than the rest of its depth binds it to the defect.", "F₂ is taken as no richer than at 1000 K and 1 bar, and all else is at 0 K. With the Fermi level less than 1.77 eV above the valence-band top its energy is below zero, so it would form until it had pushed the Fermi level back.", "By this method, the last electron at a charge of −1 is bound hardly more deeply, if at all, than one that traps itself in the perfect crystal, which gains 1.30 eV with its self-interaction avoided. So it may belong or pass to the host, and that charge may not be stable. The charge 0 is stable by only 0.01 eV, which is within this method's error, so it may not be stable at all. Only the nearest neighbours are listed, so longer bonds may be left out. HSE06 often makes so wide a gap too narrow, by a few tenths of an eV or, in the widest, by over 2 eV, so levels may lie further from one edge or both than is given, and one just inside the true gap may be missed. The edges' error also passes into the formation energies of charged states, and of those with a shallow or localised carrier."]}, "run_times": {"this_property": ["Our DFT code, r²SCAN single point (9 atoms, 80 k-points): 8 s on 4 vCPUs (Intel Xeon).", "Our DFT code, HSE06 single point (9 atoms, 48 k-points): 15 s on 16 vCPUs (Intel Xeon).", "Our DFT code, r²SCAN single point with band energies (9 atoms, 150 k-points, bands at 4 k-points): 9 s on 4 vCPUs (Intel Xeon).", "Our DFT code, r²SCAN DFPT Γ-point phonons, permittivity and Born charges with their ground state (9 atoms, 80 k-points, further k-points of its own for the field's response): 34 s on 16 vCPUs (Intel Xeon).", "pydefect, finite-size charge corrections, 15 runs: 2 to 3 s each on 4 vCPUs (AMD EPYC), summing to 34 s.", "Our DFT code, r²SCAN single point, 5 runs (54 atoms, 1 k-point): from 9 s (charged cell) to 32 s on 4 vCPUs (Intel Xeon), summing to 79 s.", "Our DFT code, r²SCAN single point with band energies (9 atoms, 150 k-points, bands at 16 k-points): 7 s on 4 vCPUs (Intel Xeon).", "Its runs, timed or not, include those on the perfect crystal, and any on an element, but not those behind its hull of competing phases."]}}